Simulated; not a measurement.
{"formula": "Sr2CoO2Cl2", "space_group": "I4/mmm", "property": "orbital make-up of the electronic states", "method": {"name": "r²SCAN+U (U = 2.3 eV on Co), with Löwdin's projections of the states", "program": "our DFT code", "known_error": "In our tests on eleven compounds of Cr to Ni, VASP's U, which acts on other orbitals than our DFT code's, gave the d states 1 to 9 points more of the valence edge, in one made the lowest empty state another band's, and moved the d states' centre up by up to 0.4 eV and the anion's p down by up to 0.6 in the five where those were compared, while another choice of orbitals often changes a share by 10 to 60% of itself."}, "notes": ["Our DFT code projects the states on free atoms' orbitals, made orthogonal by Löwdin's method, and our own script averages over energy, so counts and shares are approximate.", "A shell's centre is the mean energy of the middle 80% of its filled states, over all its element's atoms, and its marks are the means around their 10% and 90% points. Its count includes its share of the bonds, so a formally empty shell has one too.", "What a shell has below the lowest energy that is counted, as in the 2s bands of N, O and F, is left out, so its count can be short.", "Energies are from the valence-band top, and states are counted down to −12 eV. A shell may have gaps between its marks, so its centre is a mean and needn't be a level. Weight in a distant band can pull a mark far out, and the centre too.", "The U lowers the filled states of the shell that it acts on and raises the empty ones, so these figures depend on its size.", "The shares of the highest filled and the lowest empty state are means over any states that are degenerate with them. Those within 0.3 eV can differ, since a flatter band nearby can outweigh that state.", "The rest of the states lies in shells that aren't named, such as most elements' outer s, or in no orbital, as between the atoms. Most metals' empty p shells aren't projected on, so their neighbours' counts and shares take in part of that weight.", "The empty d shell of Sr is projected on for the shares, and not for the counts.", "The d shell of Sr is wide enough to take in part of the neighbours' states, so its weight in the filled states can be too high.", "The remaining notes are on the crystal's structure and ground state.", "In our tests on oxides, the gap in r²SCAN with a U missed measured ones by 0.5 eV on average, and was about as often too wide as too narrow.", "r²SCAN+U can choose the wrong magnetic order, or give one to a crystal that really has none."], "caution": "The crystal's structure or ground state is in some doubt; see the notes after the results.", "structure": {"cell": {"a": 4.057, "c": 15.214}, "sites": [["Sr", "4e", 0, 0, 0.3927], ["Co", "2a", 0, 0, 0], ["O", "4c", 0, 0.5, 0], ["Cl", "4e", 0, 0, 0.1799]], "relaxed_in": "r²SCAN+U (U = 2.3 eV on Co)", "starting_structure": "a calculated one from the Materials Project"}, "values": {"filled_shells": {"Co 3d": {"electrons_per_atom": 7.2, "centre_eV": -2.92, "lower_mark_eV": -5.3, "upper_mark_eV": -0.4}, "O 2p": {"electrons_per_atom": 5.3, "centre_eV": -2.57, "lower_mark_eV": -4.9, "upper_mark_eV": -0.8}, "Cl 3p": {"electrons_per_atom": 5.7, "centre_eV": -4.01, "lower_mark_eV": -5.0, "upper_mark_eV": -2.8}}, "shares_within_0.3_eV_of_the_valence_band_top_percent": {"O 2p": 55, "Co 3d": 40, "Sr 4d": 1, "the rest": 3}, "shares_within_0.3_eV_of_the_conduction_band_bottom_percent": {"Co 3d": 89, "O 2p": 7, "Sr 4d": 3, "the rest": 1}, "shares_of_the_highest_filled_state_percent": {"O 2p": 69, "Co 3d": 27, "the rest": 3}, "shares_of_the_lowest_empty_state_percent": {"Co 3d": 88, "Sr 4d": 6, "O 2p": 5, "the rest": 1}}, "ground_state": {"method": "r²SCAN+U", "program": "our DFT code", "energy_above_hull_meV_per_atom": 0, "magnetic_order": "antiferromagnetic"}, "notes_on_the_results": {"notes": ["The remaining notes are on the crystal's structure and ground state.", "The electrons with a U may settle in several states, and this is the lowest that a search found in this cell."]}, "run_times": {"this_property": ["Our DFT code, r²SCAN+U single point with density of states, 2 runs (14 atoms, 5×5×5 k-mesh, 1,210-point k-mesh for the density of states, spin-polarised): 49 to 53 s each on 16 vCPUs (AMD EPYC).", "Of these, the runs added for the analysis of the shells (methods run: r²SCAN+U) used 13 vCPU-minutes.", "Of these, the runs added for the analysis of the band edges (methods run: r²SCAN+U) used 14 vCPU-minutes.", "A calculation may also rest on runs that weren't added for it."]}}